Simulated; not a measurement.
{"formula": "Sr2Np2N5", "space_group": "Ima2", "property": "magnetic ground state among collinear orders", "method": {"name": "r²SCAN", "program": "dft", "known_error": "On compounds of Ce, Yb and the actinides in our tests, it told rightly whether a magnet has a net moment or is an antiferromagnet in 29 of 41, and gave moments to 30 of 43 that have no magnetic order."}, "notes": ["The moments are spins alone, and a site's is that within a sphere whose radius is about 0.4 of its atom's shortest bond.", "A label such as Np1 counts that element's sites, in the structure's order.", "The values with spin–orbit coupling rest on a further run, with no atom moved and the spins started along c. All the others leave it out. A small change in an actinide's spin doesn't show that the coupling matters little.", "A partly filled 5f shell has several states in r²SCAN, and a calculation can end in one that is up to 0.1 eV per atom above the lowest, with another gap and another ranking of the magnetic orders.", "The moments on neptunium are the spins alone, without the orbital moment, which opposes the spin and is usually as large or larger. The real moments on neptunium, and their order, may be quite different, or they may vanish.", "The fillings of the 5f orbitals in these states weren't compared, so some of the difference between them may not be a coupling of the spins.", "r²SCAN puts the filled 5f levels of neptunium too high and the empty ones too low, so the real gap may be much wider than r²SCAN's.", "With spin–orbit coupling a gap in r²SCAN is usually too narrow, so it needn't be nearer the real one than the gap without."], "caution": "Some of these results are doubtful; see the notes after them.", "values": {"magnetic_order": "antiferromagnetic", "kind_of_order_is_decided_in_this_method": true, "net_moment_μB_per_formula_unit": 0.0, "site_moments_μB": {"Np1": [1.25, -1.25], "Np2": [1.71, -1.71], "N3": [0.06, -0.06]}, "with_spin_orbit": {"sizes_of_spin_moments_μB": {"Np": {"from": 1.17, "to": 1.57}}}, "without_it_on_the_same_k_points": {"sizes_of_spin_moments_μB": {"Np": {"from": 1.25, "to": 1.71}}}, "list_of_orders": [{"order": "the ground state's order (spins opposed in all of the Np2–Np2 pairs at 3.87 Å, all of the Np1–Np1 pairs at 4.15 Å and all of the Np1–Np2 pairs at 4.32 Å)", "energy_meV_per_magnetic_atom": -39}, {"order": "spins opposed in none of the Np2–Np2 pairs at 3.87 Å, all of the Np1–Np1 pairs at 4.15 Å and half of the Np1–Np2 pairs at 4.32 Å", "energy_meV_per_magnetic_atom": -38}, {"order": "spins opposed in all of the Np2–Np2 pairs at 3.87 Å, all of the Np1–Np1 pairs at 4.15 Å and half of the Np1–Np2 pairs at 4.32 Å", "energy_meV_per_magnetic_atom": -26}, {"order": "parallel spins", "energy_meV_per_magnetic_atom": 0}]}, "structure": {"cell": {"a": 17.277, "b": 5.894, "c": 5.866}, "sites": [["Sr", "8c", 0.1117, 0.0005, 0], ["Np", "4a", 0, 0, 0.495], ["Np", "4b", 0.25, 0.0375, 0.4809], ["N", "4b", 0.25, 0.1119, 0.1087], ["N", "8c", 0.0011, 0.249, 0.2441], ["N", "8c", 0.1339, 0.5043, 0.9909]], "relaxed_in": "r²SCAN", "starting_structure": "a calculated one from the Alexandria database"}, "ground_state": {"method": "r²SCAN", "program": "dft", "energy_above_hull_meV_per_atom": 0}, "notes_on_the_results": {"notes": ["By their coarse meshes of k-points, the list's energies can be several meV off.", "Spins are opposed in all of the Np2–Np2 pairs at 3.86 Å and in all of the Np1–Np1 pairs at 4.16 Å. The spins form alternating (210) layers, 2.4 Å apart. The pairs that N bridges at over 140° are Np–N–Np at 4.16 Å (179°) and 4.33 Å (172°), all opposed.", "This is the lowest state found from 12 collinear starts. The list's distances and energies, per Np, are from rougher runs with fewer k-points, on the structure relaxed from parallel spins. With the two compared states relaxed and with the full k-points, this state lies 40 meV per Np below parallel spins. The list leaves out further states, from −26 up.", "The ground state's band edges weren't searched for again with spin–orbit coupling, so its gap with that may be too wide."]}}